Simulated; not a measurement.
{"formula": "CsEuI2Cl", "space_group": "P4/mbm", "property": "relaxed structure and formation energy", "method": {"name": "r²SCAN+rVV10", "program": "our DFT code"}, "notes": ["A learned potential took the relaxation's first steps, and DFT finished it. No distortion of lower symmetry was looked for, except any that an order of spins or orbitals brings, so the crystal may be unstable against one.", "The values with spin–orbit coupling rest on a further run, with no atom moved and the spins started along c. All the others leave it out. In our tests on six compounds, our DFT code and VASP differed by 0.01 eV per atom on average in the coupling's effect on the formation energy.", "The hull is built from a list of measured and predicted phases of these elements, in the same method. Most of those were relaxed by a learned potential and then loosely by DFT, which in a few left the potential's cell as it was.", "Our list of phases has no other structure of this formula, so none was compared.", "r²SCAN can make the volume of a compound of divalent Eu 5% too small.", "With spin–orbit coupling a gap in r²SCAN+rVV10 is usually too narrow, so it needn't be nearer the real one than the gap without.", "r²SCAN+rVV10 can choose the wrong magnetic order, or give one to a crystal that really has none."], "caution": "Some of these results are doubtful; see the notes after them.", "values": {"formation_energy_eV_per_atom": -2.08, "energy_above_hull_meV_per_atom": 71, "cohesive_energy_eV_per_atom": 3.56, "band_gap_eV": 1.14, "gap_is_direct": true, "least_direct_gap_eV": 1.14, "density_g_per_cm3": 4.28, "volume_Å3_per_atom": 44.59, "magnetic_order": "antiferromagnetic", "kind_of_order_is_decided_in_this_method": false, "net_moment_μB_per_formula_unit": 0.0, "formation_energy_with_spin_orbit_eV_per_atom": -2.066, "band_gap_with_spin_orbit_eV": 0.96, "dimensions_of_bonding": 3, "is_polar": false, "nearest_neighbours_Å": {"Eu–Cl": 2.77, "Eu–I": 3.18, "Cs–I": 4.07}, "neighbours": {"Cs": "8 I (4 at 4.07 and 4 at 4.36 Å) [distorted CsI₈ cube]", "Eu": "2 Cl at 2.77 Å (180° apart) and 4 I at 3.18 Å [EuCl₂I₄ octahedron]", "I": "2 Eu at 3.18 Å (173° apart) and 4 Cs (2 at 4.07 and 2 at 4.36 Å)", "Cl": "2 Eu at 2.77 Å (180° apart)"}, "shortest_distances_of_other_pairs_Å": {"Cs–Cl": 4.49}, "lowest_mixture_of_other_formulas": [{"formula": "EuICl", "space_group": "Pnma", "share_of_atoms": 0.6, "formation_energy_eV_per_atom": -2.383, "structure_is_from": "the Materials Project"}, {"formula": "CsI", "space_group": "Pm-3m", "share_of_atoms": 0.4, "formation_energy_eV_per_atom": -1.802, "structure_is_from": "the Materials Project"}], "energy_above_that_mixture_meV_per_atom": 71}, "structure": {"cell": {"a": 8.977, "c": 5.534}, "sites": [["Cs", "2c", 0, 0.5, 0.5], ["Eu", "2a", 0, 0, 0], ["I", "4g", 0.235, 0.735, 0], ["Cl", "2b", 0, 0, 0.5]], "relaxed_in": "r²SCAN+rVV10", "before_relaxation": {"source": "a calculated one, made by putting other elements into a structure from the Materials Project or the Crystallography Open Database and relaxing it with the learned potential PET-OMat", "space_group": "P4/mbm", "cell": {"a": 9.128, "c": 5.651}, "sites": [["Cs", "2c", 0, 0.5, 0.5], ["Eu", "2a", 0, 0, 0], ["I", "4g", 0.2188, 0.7188, 0], ["Cl", "2b", 0, 0, 0.5]]}}, "notes_on_the_results": {"notes": ["Through its 4 I and 2 Cl, Eu shares corners with 6 Eu (Eu–Cl/I–Eu 173 to 180°). That count leaves out Cs.", "The formation energy is relative to bcc Cs, distorted bcc Eu (antiferromagnetic in r²SCAN+rVV10), solid I₂ and Cl₂ molecules.", "The magnetic order is undecided, since the lowest states are too close to rank with confidence.", "The gap depends on the order: in r²SCAN+rVV10 and on the same k-points, another state, with a net moment of 7.0 μB per formula unit, has a gap that is 0.24 eV narrower.", "The band gap is direct, at Γ. The valence bands are as high at M, to within 0.01 eV. r²SCAN puts europium's filled 4f states too high, so the real gap may be much wider than r²SCAN's."], "on_the_method": {"known_error": "On compounds with a large volume per atom in our tests, it missed measured formation enthalpies by 0.06 eV per atom and volumes by 1.7% on average. Its competing phases and elements may have used any of our builds. Put on one zero, their energies agreed within 0.13 meV per atom in nine of ten, but about one magnetic run in fifty ended in another state."}}, "run_times": {"relaxation_and_ground_state": ["Our DFT code, r²SCAN+rVV10 single point, 6 runs (10 atoms, spin-polarised): from 26 s (48 k-points, light settings) to 53 s (64 k-points, light settings) on 4 vCPUs (Intel Xeon), summing to 3.5 min.", "Our DFT code, r²SCAN+rVV10 single point, 5 runs (spin-polarised): from 11 s (20 atoms, 36 k-points, light settings) to 30 s (20 atoms, 32 k-points, light settings) on 16 vCPUs (Intel Xeon), summing to 87 s.", "Our DFT code, r²SCAN+rVV10 relaxation, 4 runs (10 atoms, spin-polarised): from 11 s (90 k-points, 2 steps) to 20 s (54 k-points, 3 steps) on 16 vCPUs (Intel Xeon), summing to 60 s.", "Our DFT code, r²SCAN+rVV10 single point with band energies, 2 runs (10 atoms, 90 k-points, spin-polarised): 12 s (bands at 15 k-points) and 24 s (bands at 27 k-points) on 16 vCPUs (Intel Xeon).", "Our DFT code, r²SCAN+rVV10 single point with band energies (10 atoms, 16 k-points, bands at 8 k-points, spin-polarised): 65 s on 4 vCPUs (Intel Xeon).", "Our DFT code, r²SCAN+rVV10+SOC single point with band energies, 2 runs (10 atoms, 16 k-points): 20 s (with a search for the band edges over many further k-points) and 27 s (bands at 8 k-points) on 16 vCPUs (Intel Xeon).", "Together these used 80 vCPU-minutes."]}}